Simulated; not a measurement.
{"formula": "Fe3P6O20", "space_group": "C222_1", "property": "effective masses", "method": {"name": "r²SCAN+U without spin–orbit coupling or phonons, as the bare bands' conductivity masses, averaged over each edge's carriers at 300 K", "program": "The DFT code and BoltzTraP2 26.3.1"}, "notes": ["A carrier's mass is the harmonic mean over directions.", "The distance to the next band is the least at one k-point, among the states within 0.1 eV of the edge.", "A density-of-states mass is that of one band with both spins which would hold as many carriers.", "The moments are held in their order, which a real crystal may have lost at 300 K. Another order, even of nearly the same energy, can halve or double a heavy mass.", "Values are capped at 50 mₑ. A heavier mass is only rough, and the interpolation's noise can make it far too light.", "These masses can depend strongly on the U, and with the same U two codes differed by a quarter in one of our tests. Real carriers in such a crystal may hop as small polarons, which are left out.", "Coordinates of k are in the reciprocal axes of the conventional cell.", "The remaining notes are on the crystal's structure and ground state.", "In our tests on oxides, the gap in r²SCAN with a U missed measured ones by 0.5 eV on average, and was about as often too wide as too narrow.", "r²SCAN+U can choose the wrong magnetic order, or give one to a crystal that really has none."], "caution": "Some of these results are doubtful; see the notes after them.", "values": {"electron_mass_mₑ": 21, "electron_masses_by_direction_mₑ": {"along c": 9.8, "along a": 35, "along b": "over 50"}, "electron_density_of_states_mass_mₑ": 6.2, "effective_density_of_conduction_states_at_300_K_per_cm3": 3.9e+20, "conduction_bottom_at": "Γ", "distance_to_the_next_conduction_band_of_its_spin_eV": 0.0, "distance_to_the_conduction_bottom_of_the_other_spin_eV": 2.45, "hole_mass_mₑ": 4.8, "hole_masses_by_direction_mₑ": {"along a": 2.7, "along b": 4.0, "along c": "over 50"}, "hole_density_of_states_mass_mₑ": 4.8, "effective_density_of_valence_states_at_300_K_per_cm3": 2.6e+20, "valence_top_at": "zone-boundary point k = (0, 1, 0)", "distance_to_the_next_valence_band_of_its_spin_eV": 0.0, "distance_to_the_valence_top_of_the_other_spin_eV": 0.05}, "structure": {"cell": {"a": 10.139, "b": 13.308, "c": 12.197}, "sites": [["Fe", "4a", 0.1444, 0, 0], ["Fe", "4b", 0, 0.2491, 0.25], ["Fe", "4b", 0, 0.7124, 0.25], ["P", "8c", 0.057, 0.2003, 0.5158], ["P", "8c", 0.2314, 0.1295, 0.6813], ["P", "8c", 0.2408, 0.0691, 0.227], ["O", "8c", 0.019, 0.2861, 0.5936], ["O", "8c", 0.0365, 0.1118, 0.9774], ["O", "8c", 0.0781, 0.2422, 0.4033], ["O", "8c", 0.1248, 0.3562, 0.2006], ["O", "8c", 0.1305, 0.1435, 0.2148], ["O", "8c", 0.1314, 0.3914, 0.771], ["O", "8c", 0.1382, 0.1831, 0.7571], ["O", "8c", 0.1948, 0.0133, 0.683], ["O", "8c", 0.198, 0.1589, 0.5576], ["O", "8c", 0.2422, 0.4894, 0.6196]], "relaxed_in": "r²SCAN+U (U = 2.5 eV on Fe)", "starting_structure": "a calculated one from the Materials Project"}, "ground_state": {"method": "r²SCAN+U", "program": "dft", "energy_above_hull_meV_per_atom": 47, "magnetic_order": "ferrimagnetic", "kind_of_order_is_decided_in_this_method": false}, "notes_on_the_results": {"notes": ["Electrons, whose edge lies at Γ: 9.83 mₑ along c, 34.7 along a and 66 along b, with a harmonic mean of 20.6. Their density-of-states mass, that of one band with both spins which would hold as many carriers as all their valleys do, is 6.25 mₑ. At the edge's own wavevector, the next band of its spin lies 0.06 eV higher. Among the states within 0.1 eV of the edge, that vertical distance falls to zero. The other spin's edge lies about 2.45 eV higher.", "Holes, whose edge lies at the zone-boundary point k = (0, 1, 0): 2.72 mₑ along a, 3.99 along b and 130 along c, with a harmonic mean of 4.79. Their density-of-states mass, that of one band with both spins which would hold as many carriers as all their valleys do, is 4.79 mₑ. At the edge's own wavevector, the next band of its spin lies 0.01 eV lower. Among the states within 0.1 eV of the edge, that vertical distance falls to zero. The other spin's edge lies about 0.05 eV lower.", "The gap of these bands, 0.28 eV, is well under HSE06's, 1.05, but HSE06 can overstate the gaps of such compounds, so either may be the nearer.", "The real crystal may be a metal, without these band edges.", "The remaining notes are on the crystal's structure and ground state.", "The magnetic order is undecided, since the lowest states are too close to rank with confidence."], "on_the_method": {"known_error": "We have no test on magnets or on bands as narrow as its electrons' and holes', whose masses depend strongly on the functional and the U, and whose real carriers often hop as small polarons."}}, "run_times": {"this_property": ["r²SCAN+U single point with band energies, 7 runs (58 atoms, 48 k-points, spin-polarised): from 90 s (bands at 26 k-points) to 7.2 min (bands at 160 k-points) on 16 vCPUs (AMD EPYC), summing to 34 min.", "BoltzTraP2, band interpolation and Boltzmann transport (58 atoms, 19 bands, 131 irreducible k-points): 4 s on 4 vCPUs (AMD EPYC).", "Together these used 9.2 vCPU-hours."]}}